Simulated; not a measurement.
{"fragment": "SiH2Cl", "formula": "SiH2Cl", "face": "Rh(111)", "about": "Part of a network of reactions for the thermal atomic layer deposition of Rh on itself. The slab was cut from the crystal at rev-vdW-DF2's lattice (a = 3.811 Å), and is 6.6 Å thick, with its lowest 50% of atoms held. In rev-vdW-DF2's tests of this slab with Cl, CO and an adatom, a finer k-mesh than the energies' moved an energy of adsorption by up to 0.01 eV (0.6%), a wider cell (where the site was the same) by 0.04 eV (2.1%), and more held layers by 0.06 eV (3.0%), where the percentages are of those energies' mean size. The clean slab has no moment in rev-vdW-DF2, but r²SCAN+rVV10 has a magnetic state that is 3 meV an atom lower, which isn't used.", "method": "Plane-wave PAW DFT. rev-vdW-DF2 made the structures and vibrations, from starts that learned potentials proposed, and r²SCAN+rVV10, optB88-vdW and RPBE are single points on those structures. optB88-vdW is close kin to rev-vdW-DF2, so their agreement shows little, and RPBE has no dispersion, so it binds large fragments too weakly. A star marks what is adsorbed. Each fragment is alone in its cell on a clean face, where a film that grows is crowded and rough. Energies are electronic, with no zero-point energy unless they say so. The slab is Rh64, with its lowest 32 atoms held, in a cell of 1.01 nm² by 22.5 Å, with a dipole correction. Its k-mesh is 2×2 shifted for structures and 3×3 shifted for energies, which are extrapolated from a Gaussian smearing of 0.2 eV. Each energy had a search for lower electronic states. rev-vdW-DF2's also tested for a magnet, and the other methods have spin only where it found one. Free molecules and solids were relaxed in rev-vdW-DF2 too, in cells and meshes of their own, and each method has one cutoff for them and the slab. Atoms count as bonded within 1.22 times the sum of their covalent radii plus 0.1 Å, and hollows of different stacking aren't told apart. Wavenumbers are with the slab held still, so by the reduced mass the stretch of a bond to one of its atoms is too low, by up to about half where that atom is much the lighter.", "search": "The learned potential PET-MAD relaxed 40 starts, which were made by docking it at random sites. Another learned potential relaxed 96 more starts. DFT relaxed 5 of the proposed structures.", "known_errors": ["Against 9 binding energies of H, O and small molecules on Ru, Rh and Ir, derived from measurements, the mean absolute error was 0.33 eV (29% of the mean size) in rev-vdW-DF2, 0.49 (43%) in r²SCAN+rVV10, 0.33 (29%) in optB88-vdW and 0.29 (25%) in RPBE. In rev-vdW-DF2, all of them were too strong. RPBE's error is mostly that of NH₃ and two alkanes, which it binds too weakly or not at all. In rev-vdW-DF2, 7 differences between them of over 0.2 eV (0.61 on average) were 25% off, and 100% had the right sign. So rev-vdW-DF2 missed our pass mark (0.2 eV and 25%, with differences under 50% off and 85% right in sign). Trends between faces are barely tested. No measured case had a halogen, a precursor or a large ligand, or was on Mo or a compound.", "A random 75 early fragments were searched again, about three times as hard and from another seed. In rev-vdW-DF2 that found a state over 0.1 eV lower (3% of a mean formation energy) in 6 of them, by at most 0.8 eV. The larger ones among them had had about 50 to 65 starts on PET-MAD, where later ones have 112."], "first_starts_that_became_something_else_on_PET-MAD": {"SiHCl* + H*": 19, "SiCl* + 2 H*": 17, "SiH* + Cl* + H*": 3, "Cl* + 2 H* + Si*": 1}, "formation_energy_eV": {"reaction": "SiH4(g) + HCl(g) → SiH2Cl* + 1.5 H2(g)", "rev-vdW-DF2": -2.27, "r²SCAN+rVV10": -2.53, "optB88-vdW": -2.28, "RPBE": -1.39, "range": "1.14 eV, 54% of their mean size (0.26 eV without RPBE)", "signs": "agree"}, "in_rev-vdW-DF2": {"bonded": "Si to 1 Rh; Cl to 1 Rh", "bonds_to_the_slab_Å": {"Si1–Rh(s)": [2.28], "Cl4–Rh(s)": [2.44]}, "own_bonds_Å": {"Si1–H2": 1.5, "Si1–H3": 1.5, "Si1–Cl4": 2.21}, "bader_charge_e": 0.31, "bader_charges_e": {"Si1": 2.19, "H2": -0.63, "H3": -0.63, "Cl4": -0.61}, "work_function_eV": {"clean": 5.43, "with_it": 5.27}, "d_band_centre_of_the_bonded_atoms_when_clean_eV": -1.77, "largest_move_of_a_slab_atom_Å": 0.09, "wavenumbers_cm-1": "31 51 69 179 317 355 423 607 723 906 2109 2122", "structure_Å": "Si1 0.00 0.00 2.30; H2 1.19 -0.20 3.18; H3 -0.98 0.86 3.04; Cl4 -0.99 -1.97 2.53; Rh(s) 0.33 0.26 0.06; Rh(s) -1.03 -2.10 0.08"}, "doubts": ["Some of these results are doubtful; see the notes after them."], "notes_on_the_results": {"doubts": ["In DFT 4 of its 5 starts didn't stay whole, and the lowest of those became SiCl* + 2 H*, so this minimum may be a high and short-lived one, whose energy is no guide to how strongly the face binds it."]}, "run_times": ["a search for a fragment's poses with the learned potential PET-MAD (68 atoms): 188 s on 16 vCPUs (AMD EPYC).", "relaxations with a learned potential, and not DFT (68 atoms): 5 s on one shared H100.", "rev-vdW-DF2 relaxation of a slab, 6 runs (64 to 68 atoms): 27 to 249 s each on 16 vCPUs (AMD EPYC, Intel Xeon).", "rev-vdW-DF2 single point on a slab, with a search for lower electronic states, 3 runs (64 to 68 atoms): 21 to 375 s each on 16 vCPUs (AMD EPYC).", "r²SCAN+rVV10 single point on a slab, with a search for lower electronic states, 2 runs (64 to 68 atoms): 103 to 233 s each on 16 vCPUs (AMD EPYC).", "optB88-vdW single point on a slab, with a search for lower electronic states, 2 runs (64 to 68 atoms): 43 to 67 s each on 16 vCPUs (AMD EPYC).", "RPBE single point on a slab, with a search for lower electronic states, 2 runs (64 to 68 atoms): 26 to 53 s each on 16 vCPUs (AMD EPYC).", "rev-vdW-DF2 force constants of an adsorbate by finite differences in the DFT code (68 atoms): 379 s on 16 vCPUs (AMD EPYC)."]}